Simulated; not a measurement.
{"formula": "Sn5(BF4)F9", "space_group": "P2_1/c", "property": "doping limits", "method": {"name": "r²SCAN+rVV10 supercells of the charged native defects, at one k-point, corrected for their size, and set against HSE06's band edges", "program": "VASP 6.6.1, with our DFT code for the band edges and the permittivity, and pydefect 0.10.1 for the correction", "known_error": "Where two crystals' limits differed by 0.75 eV or more, the one with the lower value had reached the higher measured carrier density in 26 of 26 p-type pairs, mostly against three oxides, and 36 of 47 n-type ones, and in wide gaps the limits can be too hopeful by 0.7 eV or more."}, "notes": ["A limit is the Fermi level at which the first of these native defects costs nothing, and says nothing of whether a dopant dissolves or is shallow. The growth may be as rich in F as the element is at 0 K, and isn't limited by the hot gas.", "The remaining notes are on the crystal's structure and ground state.", "The gap of a halide in r²SCAN+rVV10 is typically 25 to 35% too narrow, by our tests."], "caution": "The crystal's structure or ground state is in some doubt; see the notes after the results.", "values": {"host_band_gap_eV": 4.92, "p_type_limit_above_valence_band_eV": null, "n_type_limit_below_conduction_band_eV": null, "growth_for_these_limits": "the best for each doping"}, "structure": {"cell": {"a": 13.453, "b": 7.546, "c": 13.801, "beta": 119.36}, "sites": [["Sn", "4e", 0.0517, 0.109, 0.3423], ["Sn", "4e", 0.1251, 0.5961, 0.5054], ["Sn", "4e", 0.2348, 0.084, 0.6811], ["Sn", "4e", 0.2982, 0.6096, 0.8183], ["Sn", "4e", 0.3791, 0.16, 0.9984], ["B", "4e", 0.4237, 0.6989, 0.1328], ["F", "4e", 0.0132, 0.1396, 0.9541], ["F", "4e", 0.078, 0.0908, 0.6834], ["F", "4e", 0.1179, 0.0162, 0.5026], ["F", "4e", 0.1452, 0.6229, 0.8242], ["F", "4e", 0.1934, 0.0307, 0.1639], ["F", "4e", 0.2017, 0.6952, 0.176], ["F", "4e", 0.2266, 0.1545, 0.0014], ["F", "4e", 0.2713, 0.1677, 0.3666], ["F", "4e", 0.3038, 0.5249, 0.3711], ["F", "4e", 0.3645, 0.6373, 0.6088], ["F", "4e", 0.3555, 0.5749, 0.0509], ["F", "4e", 0.445, 0.6388, 0.2362], ["F", "4e", 0.4741, 0.2244, 0.3688]], "relaxed_in": "r²SCAN+rVV10", "starting_structure": "a calculated one from the Materials Project"}, "ground_state": {"method": "r²SCAN+rVV10", "program": "our DFT code", "energy_above_hull_meV_per_atom": 0, "magnetic_order": "none"}, "notes_on_the_results": {"notes": ["The limits are from vacancies of Sn, B and F; the vacancies of whole Sn₂F₇ and BF₄ ions; interstitial Sn, B and F; the antisites F on B, F on Sn, B on F, B on Sn, Sn on F and Sn on B. Of the sites of Sn and F, only three each were calculated. Net charges are in brackets, with any spin. With its electrons paired, each is taken at its usual charges, or, if it has none, at growing charges of both signs, up to one that is too great for it, and beyond 4 only as far as its ions' full charges lead. Unpaired electrons are tried where one of those states has a level for them. A listed state needn't be the defect's stable one anywhere in the gap, and at a high charge may include carriers that the host traps beside it. No molecular ion was calculated as an interstitial. The supercell has 152 atoms, and its images lie 13.8 Å apart. There, at one mean-value k-point, away from Γ, VASP relaxed 134 defect structures with PBEsol, and then, with r²SCAN+rVV10, each defect's best at each charge that it held. A relaxation stops, often at its first step in the second functional, once it is predicted to gain under 4 meV more in the first or 8 meV in the second, and that gain is counted. One that runs out of steps may have up to 50 meV left. The size correction (after Kumagai and Oba) uses a static permittivity of 10.8 to 17.4 by axis.", "Aligned by the mean electrostatic potential, HSE06's valence-band top lies 0.38 eV below r²SCAN+rVV10's, and its conduction-band bottom 0.36 eV above r²SCAN+rVV10's, whose gap is 4.19 eV with the supercell's settings. These values leave out spin–orbit coupling, which narrows the ground state's gap by 0.03 eV. HSE06 can make a gap this wide too narrow, and both limits too hopeful. In our tests the limits were up to 0.7 eV too hopeful in main-group oxides and nitrides, and the gaps fell shortest in salts, while those of titanates and a tantalate were about right. The chemical potentials are bounded by the crystal's competing phases, calculated in our DFT code with r²SCAN+rVV10 at 0 K. Any lower form of its own formula is ignored.", "p-type limit: not settled, since the atoms didn't settle around one form of interstitial Sn (2+) and the whole cell rearranged around the Sn₂F₇ vacancy (3+), which might pin first. The structures that did settle put it at 1.43 eV or more, counted from the valence-band top into the gap. With the Fermi level at that value, Sn on F (3+) costs nothing. This is with chemical potentials, counted from the elements at 0 K, of −0.57 eV for Sn, −2.53 eV for B and −3.38 eV for F, in equilibrium with solid Sn₃(BF₄)F₅ from the Materials Project, solid SnF₂ from our own calculations and solid Sn₃F₈ from the Materials Project. The limit depends on how stable solid SnF₂ really is, for which only a predicted structure was used.", "In that growth, with the Fermi level at the valence-band top, the formation energies, in the order in which the donors would pin it, are −4.28 eV for Sn on F (3+), −1.41 eV for the F vacancy (+), −4.06 eV for interstitial B (3+), −5.06 eV for interstitial Sn (4+), −1.25 eV for the BF₄ vacancy (+), −1.12 eV for B on Sn (+), −3.20 eV for interstitial Sn (3+, spin 1/2), −1.99 eV for Sn on F (2+, spin 1/2), −1.89 eV for interstitial Sn (2+), −0.03 eV for Sn on B (+), 0.35 eV for Sn on F (+), 0.71 eV for B on F (2+), 0.46 eV for interstitial F (+), 0.76 eV for interstitial Sn (+, spin 1/2) and 3.54 eV for B on F (+, spin 1/2). For a lower form of interstitial F (+), F on B (2+), F on B (4+), F on Sn (+), F on Sn (3+) and B on F (4+) there is only a rough estimate from PBEsol, by which each would pin the Fermi level later. Sn on F (3+) has 4 F at 2.12 to 2.46 Å, where F had 2 Sn at 2.06 to 2.24 Å (of which 2 Sn are now 3.42 Å away), and lies 1.3 Å off the site, and one Sn atom has moved 0.9 Å away from the defect's site.", "n-type limit: not settled, since the atoms didn't settle around F on B (4−), which might pin first. The structures that did settle put it at 1.82 eV or more, counted from the conduction-band bottom into the gap. With the Fermi level at that value, the Sn vacancy (2−) costs nothing. This is with chemical potentials, counted from the elements at 0 K, of 0.00 eV for Sn, −1.67 eV for B and −3.67 eV for F, in equilibrium with elemental Sn, solid Sn₃(BF₄)F₅ from the Materials Project and solid SnF₂ from our own calculations.", "In that growth, with the Fermi level at the conduction-band bottom, the formation energies, in the order in which the acceptors would pin it, are −3.64 eV for the Sn vacancy (2−), −1.80 eV for interstitial F (−), −5.32 eV for F on Sn (3−), −4.79 eV for the B vacancy (3−), −1.58 eV for Sn on B (−), −5.51 eV for the B vacancy (4−, spin 1/2), −2.51 eV for Sn on B (2−, spin 1/2), −2.16 eV for F on Sn (2−, spin 1/2), −2.12 eV for Sn on F (3−), −1.37 eV for the F vacancy (2−, spin 1/2), −0.46 eV for the F vacancy (−), −0.50 eV for Sn on F (2−, spin 1/2), −0.91 eV for B on F (4−), −0.05 eV for the Sn vacancy (−, spin 1/2), 1.00 eV for B on F (3−, spin 1/2), 1.09 eV for Sn on F (−), 2.23 eV for B on F (2−) and 4.18 eV for B on F (−, spin 1/2). For the B vacancy (2−), F on B (2−), F on Sn (−), a lower form of B on F (4−), B on F (5−), a lower form of Sn on F (3−) and Sn on F (4−) there is only a rough estimate from PBEsol, by which each would pin the Fermi level later. Around the Sn vacancy (2−), its 3 nearest F (at first 2.07 to 2.12 Å away) move about 0.3 Å outwards.", "One of the runs for each of F on Sn (3+) and F on Sn (−) gave no usable energy, so a cheaper form may have been missed.", "The remaining notes are on the crystal's structure and ground state.", "The crystal's relaxation moved far from the starting structure."]}, "run_times": {"this_property": ["Our DFT code, r²SCAN single point, 2 runs (76 atoms): 9 s (9 k-points) and 35 s (45 k-points) on 16 vCPUs (AMD EPYC).", "Our DFT code, r²SCAN single point with band energies, 4 runs (76 atoms): from 26 s (24 k-points, bands at 4 k-points) to 70 s (9 k-points, bands at 52 k-points) on 16 vCPUs (AMD EPYC), summing to 3.1 min.", "Our DFT code, HSE06 single point with band energies (76 atoms, 9 k-points, bands at 3 k-points): 11 min on 32 vCPUs (AMD EPYC).", "Our DFT code, r²SCAN DFPT Γ-point phonons, permittivity and Born charges with their ground state (76 atoms, 9 k-points, further k-points of its own for the field's response): 6.0 min on 16 vCPUs (AMD EPYC).", "pydefect, finite-size charge corrections, 164 runs: 2 to 4 s each on 4 vCPUs, summing to 6.7 min.", "Our DFT code, r²SCAN DFPT permittivity and Born charges with their ground state (76 atoms, 9 k-points, further k-points of its own for the field's response): 2.4 min on 16 vCPUs (Intel Xeon).", "Our DFT code, RPA@r²SCAN dielectric matrix at one q-point with its ground state (76 atoms, 1 k-point, 5,094 empty bands, 100 eV screening cutoff): 14 min on 16 vCPUs (Intel Xeon).", "Our DFT code, DD-RSH-CAM single point (76 atoms, 9 k-points): 21 min on 32 vCPUs (Intel Xeon).", "Our DFT code, DD-RSH-CAM's screened stand-in single point with band energies (76 atoms, 9 k-points, bands at 3 k-points): 45 min on 32 vCPUs (Intel Xeon).", "Its runs, timed or not, include those on the perfect crystal, and any on an element, but not those behind its hull of competing phases."]}}